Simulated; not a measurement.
{"formula": "DyCo3B2", "space_group": "P6/mmm", "property": "plasma frequency and Fermi velocity", "method": {"name": "r²SCAN", "program": "Our DFT code and BoltzTraP2 26.3.1", "known_error": "In our tests on 28 metals, its plasma frequencies missed the measured ones by 13% in the median and were mostly too high, most of all in the magnets Fe and FeSn, at 1.7 and 2.6 times the measured."}, "notes": ["BoltzTraP2 interpolated the bands from 708 irreducible k-points. The sums over the Fermi surface are at 300 K, without spin–orbit coupling. The plasma frequency is Drude's, unscreened. All electrons are taken to have one mean free path λ, which isn't calculated. Correlations that make electrons heavier are left out.", "These are the figures of the magnetic order that is given, and can change much with that order.", "The remaining notes are on the crystal's structure and ground state.", "Dy is calculated as trivalent, with its 4f electrons held in the core, so their moment and levels are left out. Its PAW file is pslibrary's, regenerated with an added f projector that was set by agreement with VASP.", "r²SCAN puts the magnetic metals Cr, Fe and Co too low in energy beside many of their compounds, so one that has been made can seem unstable, most of all where that element is among its competing phases.", "r²SCAN can give a metal moments that are too large, or that the real one lacks, and can choose the wrong order."], "structure": {"cell": {"a": 5.022, "c": 2.936}, "sites": [["Dy", "1a", 0, 0, 0], ["Co", "3g", 0.5, 0, 0.5], ["B", "2c", "1/3", "2/3", 0]], "relaxed_in": "r²SCAN", "starting_structure": "a measured one from the Crystallography Open Database"}, "values": {"plasma_frequency_eV": 3.04, "rms_fermi_velocity_1e5_m_per_s": 3.32, "resistivity_times_mean_free_path_1e-16_ohm_m2": 19.7, "lowest_plasma_frequency_eV": 2.01, "highest_plasma_frequency_eV": 4.42, "resistivity_times_mean_free_path_along_best_axis_1e-16_ohm_m2": 9.59, "resistivity_times_mean_free_path_along_worst_axis_1e-16_ohm_m2": 41.7}, "ground_state": {"method": "r²SCAN", "program": "our DFT code", "energy_above_hull_meV_per_atom": 20, "magnetic_order_without_4f_moments": "antiferromagnetic"}, "notes_on_the_results": {"notes": ["The plasma frequency is 2.01 eV in the ab plane and 4.42 along c, with a root mean square of 3.04. On their own k-mesh, these sums have 0.34 states per eV and atom at the Fermi level.", "The resistivity times λ is 41.7 × 10⁻¹⁶ Ω m² in the ab plane and 9.59 along c, with a harmonic mean of 19.7."]}, "run_times": {"this_property": ["Our DFT code, r²SCAN single point with band energies, 6 runs (12 atoms, 850 k-points, spin-polarised): from 30 s (bands at 112 k-points) to 52 s (bands at 320 k-points) on 16 vCPUs (AMD EPYC), summing to 4.3 min.", "BoltzTraP2, band interpolation and Boltzmann transport, 3 runs (12 atoms): from 6 s (10 bands, 112 irreducible k-points) to 9 s (12 bands, 708 irreducible k-points) on 4 vCPUs (AMD EPYC), summing to 22 s.", "Together these used 71 vCPU-minutes."]}}